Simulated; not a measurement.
{"film": "amorphous In–Ga–Zn oxide (In:Ga:Zn = 4:1:1)", "defect": "an oxygen vacancy", "method": "Plane-wave PAW DFT in VASP 6.6.1, with the potentials In_d, Ga_d_GW, Zn, O and H, at 450 eV, in a periodic amorphous cell of about 72 metal atoms, made self-consistent at the one k-point (¼, ¼, ¼). Each run begins with a rough one in PBEsol, which in a charged cell gives a BRMIX warning, as it starts from neutral atoms. Every run is a single point at a structure that r²SCAN relaxed in our DFT code, in a cell that a learned potential had quenched. A defect's structure is a minimum from a search about one site. It needn't be the lowest there, nor its charge the stable one. The cell has one defect for about 100 O, and a uniform background cancels any charge. Its O are matched to the perfect film's by the least movement, which also names any vacant site, and a distance from the defect is from the nearest of that site and its H. r²SCAN and LAK are meta-GGAs, and HSE06 is a screened hybrid. A quadrupole coupling, as NMR sees it, is C_Q = eQV_zz/h, where V_zz is the largest principal value in size of the electric field gradient at the nucleus, with the atoms at rest and no spin. η is that tensor's asymmetry, from 0 to 1, and near 1 the sign of C_Q means little. Q is 2.85783 for ²H, −25.58 for ¹⁷O, 772 for ¹¹⁵In, 107 for ⁷¹Ga and 122 for ⁶⁷Zn, in mb (Pyykkö, Mol. Phys. 116, 1328, 2018), the last good to 8%. The cores are frozen, so their polarisation is left out. The atoms described are any H, any hydroxyl's O, the nearest metal to any H on metal and, where electrons are trapped, the nearby metal or pair of metals whose spheres gain most s electrons in r²SCAN. Beside an H, those must also match the metals that hold the electrons in our DFT code. If that leaves no O or no metal, the most changed one is added, which is that within 4 Å whose 1s level the defect moves most, up or down. In, Ga and Zn count as bonded to O within 2.65, 2.35 and 2.5 Å, and to H within 2.45, 2.2 and 2.25, and H to O within 1.3.", "film's_making": "The film is modelled by 7 cubic, periodic and stoichiometric cells of 174 atoms, with no surface and no hydrogen of their own. A learned potential cooled each from a melt, at 10 K/ps from 1,900 to 700 K, at no pressure. 1 more of this film's cells was dropped for beginning to crystallise. r²SCAN relaxed the cells to zero pressure, though a cube keeps a shear stress of about 1 GPa, and aged them: it put a vacancy (neutral, and +2) or a proton at each O, or a hydride beside each metal atom, relaxed, undid that and relaxed again, and kept any form that was over 0.04 eV lower with no O–O or metal–metal bond. A wider search can still find lower ones. A sputtered or ALD film isn't made so, and its structure may differ.", "known_errors": "Against PySCF's r²SCAN with all electrons in 11 small molecules, the gradients at In, Ga and Zn were on average 10 to 12% too small with the usual potentials, and 2 to 4% with semicore ones, which free the next s and p shells. With either they were about 4% too small at O, and 3% too large at H. In four cells of amorphous InGaZnO₄, semicore potentials raised In's by 10%, Ga's by 9% and Zn's by 4%. No value here is corrected for that. In five defects' cells with the usual potentials, a cutoff of 600 eV or four k-points moved an element's in r²SCAN by under 1% on average. No larger cell was tried, and no second code has repeated a film.", "lab_check": "Against seven measured couplings of Zn, Ga and O in crystalline oxides and hydroxides, r²SCAN's median miss was 20%, which misses our bar of 15%, LAK's 20% and HSE06's 18%. r²SCAN's were 20 to 26% too small at three Ga, 43% at the one Zn, and up to 17% too large at three O. With semicore potentials, which we tried afterwards, its median miss was 18%. We found none at In or H, or in a film.", "series": "Quadrupole couplings: oxygen vacancies in amorphous In–Ga–Zn oxide (In:Ga:Zn = 4:1:1)", "cell": {"name": "cell 1, site 98", "atoms_with_no_defect": "In48 Ga12 Zn12 O102", "side_Å": 13.16, "film's_density_g/cm³": 6.37}, "charge": "0", "metals_about_the_vacant_site_in_the_perfect_film": "In3", "atoms_within_4_Å_of_the_defect_or_described_below,_by_their_numbers_in_this_cell,_xyz_in_Å": "the vacant site: 0.00 0.00 0.00; In 19: 1.40 0.13 0.47; In 0: -0.21 -0.49 -1.81; O 98: -2.20 0.23 -1.12; O 119: 1.01 -0.52 2.42; O 78: 1.81 2.15 0.14; In 23: -2.49 1.16 0.83; O 142: -0.42 -2.98 0.71; O 167: -1.44 2.87 0.39; O 93: 1.70 -0.37 -2.80; O 123: -3.02 -0.90 1.34; O 81: 3.38 -0.63 0.16; O 164: -1.62 1.55 2.72; In 20: -1.63 -2.24 2.19; O 116: -0.88 -2.39 -2.48; In 46: 0.50 3.71 0.01; In 4: -0.20 0.55 3.83; In 7: -3.55 -1.38 -0.76", "about_this_form": ["This form is a minimum in r²SCAN, but not in HSE06. Relaxing it in HSE06 in our DFT code led to another structure, with a move of 0.8 Å. All values here, HSE06's included, are at r²SCAN's structure.", "In r²SCAN this form's highest filled level lies 0.3 to 0.7 eV under the conduction edge. "], "nuclei": [{"nucleus": "¹⁷O of atom 98", "is": "the most changed O within 4 Å", "neighbours_(and_how_many_O_each_metal_has)": "In at 2.14 Å (5 O), In at 2.18 Å (5 O), In at 2.22 Å (4 O), In at 2.23 Å (5 O)", "from_the_defect_Å": 2.48, "in_the_perfect_film": "In at 2.12 Å (5 O), In at 2.15 Å (5 O), In at 2.17 Å (5 O), In at 2.20 Å (5 O)", "moved_from_there_Å": 0.24, "in_the_perfect_film_in_r²SCAN": {"C_Q_MHz": -1.39, "η": 0.66}, "C_Q_MHz": {"r²SCAN": -0.96, "LAK": 0.99, "HSE06": 1.13}, "η": {"r²SCAN": 0.98, "LAK": 0.81, "HSE06": 0.95}}, {"nucleus": "¹¹⁵In of atom 19", "is": "a metal with a share of the trapped electrons", "neighbours": "O at 2.08, 2.10 and 2.15 Å; nearest metal In at 2.86 Å", "from_the_defect_Å": 1.48, "in_the_perfect_film": "O at 2.05, 2.06, 2.09, 2.11 and 2.31 Å; nearest metal In at 3.21 Å", "moved_from_there_Å": 0.69, "s_electrons_gained_in_r²SCAN": 0.12, "in_the_perfect_film_in_r²SCAN": {"C_Q_MHz": 229, "η": 0.69}, "C_Q_MHz": {"r²SCAN": 155, "LAK": 163, "HSE06": 167}, "η": {"r²SCAN": 0.28, "LAK": 0.37, "HSE06": 0.34}}, {"nucleus": "¹¹⁵In of atom 0", "is": "a metal with a share of the trapped electrons", "neighbours": "O at 2.12, 2.16, 2.22 and 2.35 Å; nearest metal In at 2.86 Å", "from_the_defect_Å": 1.89, "in_the_perfect_film": "O at 2.06, 2.09, 2.11, 2.20 and 2.24 Å; nearest metal In at 3.27 Å", "moved_from_there_Å": 0.22, "s_electrons_gained_in_r²SCAN": 0.1, "in_the_perfect_film_in_r²SCAN": {"C_Q_MHz": 282, "η": 0.23}, "C_Q_MHz": {"r²SCAN": 292, "LAK": 291, "HSE06": 308}, "η": {"r²SCAN": 0.42, "LAK": 0.47, "HSE06": 0.44}}], "other_atoms_within_4_Å": {"columns": "the atom (and its neighbours), its distance from the defect in Å, C_Q in MHz in the perfect film in r²SCAN, the same here in r²SCAN, LAK and HSE06, and η here in r²SCAN", "rows": ["O 119 (In3) 2.68 4.07 4.57 4.15 4.85 0.36", "O 78 (In3) 2.81 4.94 5.76 5.18 6.08 0.14", "In 23 (5 O) 2.87 230 253 251 265 0.38", "O 142 (In3) 3.10 5.31 4.80 4.56 4.99 0.88", "O 167 (In4) 3.24 2.08 -2.91 -2.68 -3.05 0.72", "O 93 (In2Zn2) 3.29 1.76 1.33 1.26 1.40 0.33", "O 123 (In4) 3.42 -1.53 -1.98 -1.84 -2.11 0.39", "O 81 (In3Zn) 3.44 1.50 1.74 1.71 1.74 0.33", "O 164 (In3) 3.52 5.46 5.58 5.20 5.85 0.15", "In 20 (4 O) 3.53 -256 -237 -233 -254 0.82", "O 116 (In3) 3.55 4.42 4.44 4.14 4.65 0.37", "In 46 (5 O) 3.74 158 155 153 165 0.72", "In 4 (6 O) 3.87 120 133 132 140 0.67", "In 7 (5 O) 3.89 -251 -255 -252 -269 0.52"]}, "run_times": ["r²SCAN ground state, with core levels and field gradients, in VASP, 2 runs (173 to 174 atoms): 475 to 598 s each on 16 vCPUs (Intel Xeon).", "LAK ground state, with core levels and field gradients, in VASP (173 atoms): 672 s on 16 vCPUs (AMD EPYC).", "HSE06 ground state, with core levels and field gradients, in VASP (173 atoms): 3,551 s on 16 vCPUs (AMD EPYC)."]}